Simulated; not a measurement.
{"formula": "BaMn2O4", "space_group": "P2_1/m", "property": "band gap and magnetic moments under pressure", "method": {"name": "r²SCAN+U (U = 1.7 eV on Mn), from cells of slightly less and more volume with the shape and atoms relaxed, at 0 K", "program": "dft", "known_error": "In our tests of r²SCAN on nine mostly stiff crystals without moments, the gap's dE/d ln V was on average 1.0 eV from the measured one and its dE/dP 7 meV per GPa, though a soft crystal's error per GPa can be many times that, and those tests say nothing of a magnet's slopes."}, "notes": ["The remaining notes are on the crystal's structure and ground state.", "In our tests on oxides, the gap in r²SCAN with a U missed measured ones by 0.5 eV on average, and was about as often too wide as too narrow.", "r²SCAN+U can choose the wrong magnetic order, or give one to a crystal that really has none."], "values": {"gap_slope_with_pressure_meV_per_GPa": -31.5, "gap_slope_with_log_volume_eV": 2.88, "least_direct_gap_slope_with_log_volume_eV": 2.7, "log_moment_slope_with_log_volume": 0.18, "hydrostatic_bulk_modulus_GPa": 91.3}, "structure": {"cell": {"a": 5.696, "b": 4.641, "c": 7.52, "beta": 100.88}, "sites": [["Ba", "2e", 0.2264, 0.25, 0.4091], ["Mn", "2e", 0.3484, 0.25, 0.8843], ["Mn", "2e", 0.8456, 0.25, 0.8951], ["O", "2e", 0.0442, 0.25, 0.7098], ["O", "2e", 0.1433, 0.25, 0.0625], ["O", "2e", 0.5601, 0.25, 0.7085], ["O", "2e", 0.6379, 0.25, 0.0652]], "relaxed_in": "r²SCAN+U (U = 1.7 eV on Mn)", "starting_structure": "a calculated one from the Open Quantum Materials Database"}, "ground_state": {"method": "r²SCAN+U", "program": "dft", "energy_above_hull_meV_per_atom": 11, "band_gap_eV": 1.66, "magnetic_order": "antiferromagnetic"}, "notes_on_the_results": {"notes": ["With 2% less and more volume (steps of 0.02 in ln V), and the shape and atoms relaxed, in the same magnetic order, the pressure changes by +1.94 and −1.71 GPa, which is a bulk modulus of 91.3 GPa. Each 1% of volume changes a by 0.15%, b by 0.65% and c by 0.20%, and the angles too.", "The r²SCAN+U gap changes by −60 meV when squeezed and by +56 meV when stretched, so dE/d ln V is 2.88 eV and dE/dP is −31.5 meV per GPa.", "The least direct gap changes by −57 meV when squeezed and by +52 meV when stretched, so its dE/d ln V is 2.70 eV and its dE/dP is −29.6 meV per GPa.", "The integral of the spin density's size, which is 1.16 μB per atom, changes by −0.38% when squeezed and by +0.36% when stretched, so d ln m/d ln V is 0.18.", "The remaining notes are on the crystal's structure and ground state.", "Only estimates put some other structures of this formula higher, so one may still be lower. They rest partly on a stored DFT result in the DFT code's r²SCAN+U+rVV10, shifted by a fit to the scale of the DFT code's r²SCAN+U, and partly on structures that a learned potential relaxed, and DFT didn't."]}, "run_times": {"this_property": ["r²SCAN+U relaxation in a fixed cell, 9 runs (28 atoms, 112 k-points, spin-polarised): from 47 s (2 steps) to 1.7 min (5 steps) on 16 vCPUs (AMD EPYC), summing to 12 min.", "r²SCAN+U single point with band energies, 3 runs (28 atoms, 112 k-points, bands at 46 k-points, spin-polarised): 36 to 53 s each on 16 vCPUs (AMD EPYC), summing to 2.3 min.", "Together these used 3.8 vCPU-hours."]}}